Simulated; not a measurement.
{"formula": "Ho5Si3B", "space_group": "P6_3/mcm", "property": "magnetic ground state among collinear orders", "method": {"name": "r²SCAN", "program": "our DFT code", "known_error": "On metals with no moment on V to Ni or in an f shell in our tests, it told rightly whether a magnet has a net moment or is an antiferromagnet in 4 of 7, gave moments to 7 of 18 that have no magnetic order, and made weak magnets' moments several times too large. Its competing phases and elements may have used any of our builds. Put on one zero, their energies agreed within 0.13 meV per atom in nine of ten, but about one magnetic run in fifty ended in another state."}, "notes": ["Ho is calculated as trivalent, with its 4f electrons held in the core, so their moment and levels are left out. Its PAW file is pslibrary's, regenerated with an added f projector that was set by agreement with VASP."], "values": {"magnetic_order_without_4f_moments": "none", "kind_of_order_is_decided_in_this_method": true, "net_moment_without_4f_moments_μB_per_formula_unit": 0.0}, "structure": {"cell": {"a": 8.474, "c": 6.312}, "sites": [["Ho", "4d", "1/3", "2/3", 0], ["Ho", "6g", 0.2388, 0, 0.25], ["Si", "6g", 0.5999, 0, 0.25], ["B", "2b", 0, 0, 0]], "relaxed_in": "r²SCAN", "starting_structure": "a calculated one from the Materials Project"}, "ground_state": {"method": "r²SCAN", "program": "our DFT code", "energy_above_hull_meV_per_atom": 160}, "notes_on_the_results": {"notes": ["No lower state came from starting with parallel or opposed spins. The first, coarse run had moments, which died in the relaxation."]}}